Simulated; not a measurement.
{"formula": "CaSnO3", "space_group": "Pnma", "property": "a calculation that gave no result", "of": {"calculation": "a search for hops in a learned potential", "settings": {"ion": "O", "by": "interstitial"}}, "method": {"name": "a search for hops in a learned potential, for the crystal as relaxed in r²SCAN", "program": "UPET 0.3.1, and the DFT code"}, "notes": ["The remaining notes are on the crystal's structure and ground state.", "The gap in r²SCAN is typically 20 to 30% too narrow, by our tests."], "structure": {"cell": {"a": 5.684, "b": 7.894, "c": 5.513}, "sites": [["Ca", "4c", 0.0533, 0.25, 0.4859], ["Sn", "4a", 0, 0, 0], ["O", "4c", 0.4615, 0.25, 0.6034], ["O", "8d", 0.2012, 0.5542, 0.6978]], "relaxed_in": "r²SCAN", "starting_structure": "a measured one from the Crystallography Open Database"}, "ground_state": {"method": "r²SCAN", "program": "dft", "energy_above_hull_meV_per_atom": 0, "magnetic_order": "none"}, "notes_on_the_results": {"notes": ["No barrier is given for interstitial O, since the search in the learned potential failed to reach the saddle of a hop that may decide the barrier, and a second search, in PET-OMat, gave no sound path either. So DFT had no sound path to calculate. The search ran in the learned potential PET-MAD, in a supercell of 80 atoms that repeats every 11.0 Å, with the crystal's lattice held. The interstitial and its saddles were then relaxed again in a cell of 320 atoms (15.8 Å), whose energies are given. The potential has no notion of charge. The interstitial can rest in several forms. Form A is at (0.33, 0.03, 0.05), with 1 Sn at 2.04 Å and 1 O at 1.44 Å. Form B, which is 0.01 eV lower, is a pair of O atoms 1.43 Å apart that share one O2 site. Form C, which is 0.05 eV higher, is at (0.09, 0.22, 0.95), with 1 Sn at 2.02 Å and 1 O at 1.47 Å. Form D, which is 0.01 eV lower, is at (0.43, 0.03, 0.16), with 1 Sn at 2.08 Å and 1 O at 1.46 Å. Energies are counted from the interstitial's lowest form. The interstitial's lowest hops are one from form B to form B, in which 3 atoms move together, by 2.07, 0.76 and 0.76 Å, with its saddle at 0.78 eV; one from form B to form B, in which 3 atoms move together, by 1.89, 0.79 and 0.79 Å, at 1.03 eV in the smaller cell; one from form A to form A, in which 2 atoms move together, by 2.17 and 0.86 Å, at 1.08 eV; one from form A to form C, in which 2 atoms move together, by 2.75 and 0.79 Å, at 1.21 eV; one from form D to form A, in which 2 atoms move together, by 3.02 and 0.82 Å, at 1.23 eV. A saddle that is given only for the smaller cell couldn't be followed into the larger. Of 40 candidate hops, 12 were followed to a saddle. As the potential relaxes them, without DFT, the hops that it followed to a saddle cross the crystal along b at 1.03 eV, which is at best an upper limit. That figure doesn't count as a value. Halfway along, and roughly relaxed by the potential in the smaller cell, one hop whose saddle wasn't reached lies at 0.34 eV. The search broke down there, so that is no result. Every barrier, place, length and energy here, but the perfect crystal's, comes from structures that the learned potential relaxed and DFT didn't. Fixed settings of the search for hops, unless a run says otherwise: BFGS relaxes the defect's forms to 0.015 eV/Å or for 150 steps, whichever comes first. A band starts with 5 to 9 images between its ends, and has springs of 1 eV/Å² and the improved tangent. FIRE moves it to 0.3 eV/Å or for 25 steps, and then, with its top image climbing and looser limits for the others, to 0.04 eV/Å or for 80 steps. A band that passes a resting place is split there. A top image that hasn't settled is then moved on its own, by BFGS. A hop is given up if its ends relax to other places, if over 0.12 eV/Å is left on its top image, or if an atom jumps over 2.2 Å between images. In a larger cell BFGS relaxes each form and saddle to 0.01 eV/Å or for 110 steps, with a saddle kept from moving along its band. Any band still running 120 minutes into the search is stopped, and so is any relaxation at 180 minutes. Within one search, any second potential only recalculates the energies, with no atom moved, and its figures aren't given here.", "In hindsight, the atoms don't move in step in the hops whose moves are 2.07, 0.76 and 0.76 Å; and 1.89, 0.79 and 0.79 Å, though they're said to move together. At the top of each path, at least one of them has under a third of the fastest one's pace, for the length of its move."]}, "run_times": {"this_calculation": ["The learned potential PET-MAD, relaxations and nudged elastic bands for an interstitial's hops (81 atoms, at least 12 paths, minima and saddles relaxed again with 321 atoms): 73 min on 16 vCPUs (Intel Xeon).", "The learned potential PET-OMat, relaxations and nudged elastic bands for an interstitial's hops (81 atoms, at least 18 paths, minima and saddles relaxed again with 321 atoms): 53 min on 16 vCPUs (Intel Xeon).", "Together these used 34 vCPU-hours."]}}